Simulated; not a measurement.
{"formula": "UHICl", "space_group": "R3m", "property": "electric field gradients and quadrupole couplings", "method": {"name": "r²SCAN+rVV10", "program": "dft", "known_error": "In our tests on 74 crystals, none a known magnet or with a U, 83 quadrupole couplings lay typically 10% from the measured ones, but small ones can be far off, and in four salts with nearly degenerate d orbitals Fe's Mössbauer splittings were mostly 1.6 to 3 times too large."}, "notes": ["The gradients are for atoms at rest. Vzz is the tensor's principal value of largest size. A coupling is the size of eQVzz/h, for the isotope's tabulated quadrupole moment Q (Stone, IAEA, INDC(NDS)-0833, 2021).", "Spin–orbit coupling is left out, which can move the gradients at and beside U and I. In our tests it moved some heavy elements' by next to nothing, and Bi's in Bi₂Se₃ by over half.", "The gradients are those of the magnetic state, whose order, uneven filling of the orbitals or slight distortion can give a site a gradient or an asymmetry that the structure's symmetry forbids. Where it makes a site's atoms differ, the largest is given. An NQR line leaves out the hyperfine field of that order, which would split it.", "Our tests had no ²H.", "The remaining notes are on the crystal's structure and ground state.", "A partly filled 5f shell has several states in r²SCAN, and a calculation can end in one that is up to 0.1 eV per atom above the lowest, with another gap and another ranking of the magnetic orders.", "The ground state's moments on uranium are the spins alone, without the orbital moments that spin–orbit coupling brings. The real moments on uranium, and their order, may be quite different, or they may vanish.", "r²SCAN puts the filled 5f levels of uranium too high and the empty ones too low, so the real gap may be much wider than r²SCAN's, as it was by 1.5 to 2 eV in our tests of three dioxides.", "With spin–orbit coupling a gap in r²SCAN+rVV10 is usually too narrow, so it needn't be nearer the real one than the gap without.", "r²SCAN+rVV10 can choose the wrong magnetic order, or give one to a crystal that really has none."], "structure": {"cell": {"a": 4.012, "c": 21.362}, "sites": [["U", "3a", 0, 0, 0], ["H", "3a", 0, 0, 0.3361], ["I", "3a", 0, 0, 0.7702], ["Cl", "3a", 0, 0, 0.5856]], "relaxed_in": "r²SCAN+rVV10", "starting_structure": "a calculated one from the Alexandria database"}, "values": {"sites": {"U": {"Vzz_1e21_V_per_m2": null}, "H": {"Vzz_1e21_V_per_m2": -0.41, "asymmetry": 0.08, "isotope": "2H", "quadrupole_coupling_size_MHz": 0.028, "highest_NQR_line_MHz": 0.022}, "I": {"Vzz_1e21_V_per_m2": 9.32, "asymmetry": 0.01, "isotope": "127I", "quadrupole_coupling_size_MHz": 155, "highest_NQR_line_MHz": 46.5}, "Cl": {"Vzz_1e21_V_per_m2": -0.3, "asymmetry": 0.06, "Vzz_axis": "at 42° to its shortest bond (to U)", "isotope": "35Cl", "quadrupole_coupling_size_MHz": 0.584, "highest_NQR_line_MHz": 0.292}}}, "ground_state": {"method": "r²SCAN+rVV10", "program": "dft", "energy_above_hull_meV_per_atom": 15, "magnetic_order": "antiferromagnetic"}, "notes_on_the_results": {"notes": ["In 10²¹ V/m², Vzz comes out as +23.1 (asymmetry 0.03) at U. That isn't given as a value, since the f shell may be partly filled, and this calculation can't be relied on for which of its orbitals are filled.", "Among the atoms of Cl, Vzz lies along 2 different directions.", "By Löwdin's projections, Cl's p orbital along the axis of Vzz holds 1.79 electrons, and the two across it 1.78 each on average. These counts move charge from anions to cations, so they compare only between sites with like neighbours, and to about 0.03 electron. In our tests an imbalance of under 0.2 electron followed the gradient poorly."]}, "run_times": {"this_property": ["r²SCAN+rVV10 single point with electric field gradients (16 atoms, 128 k-points, spin-polarised): 3.3 min on 16 vCPUs (Intel Xeon).", "r²SCAN+rVV10 single point (16 atoms, 128 k-points, spin-polarised): 2.8 min on 16 vCPUs (Intel Xeon).", "Together these used 98 vCPU-minutes."]}}